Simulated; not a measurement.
{"formula": "Ba3ThSe7", "space_group": "Imm2", "property": "relaxed structure and ground state", "method": {"name": "r²SCAN", "program": "dft", "spin_orbit_shift_from": {"band gap": "r²SCAN+SOC", "formation energy": "r²SCAN+SOC"}, "in_general": "The crystal is relaxed with density functional theory in a plane-wave PAW code, using r²SCAN, a meta-GGA functional, with spin. DFT starts from a learned potential's guess (PET-MAD or PET-OMat) where that lies near the starting structure, and from the starting structure too where the guess goes far. A few collinear magnetic orders are tried wherever a moment survives, and the relaxation keeps the starting symmetry unless such an order lowers it. All this is at 0 K, for perfectly ordered crystals, without zero-point energy, spin–orbit coupling, a Hubbard U or long-range dispersion forces."}, "notes": ["Thorium has no stable isotope, so this crystal is radioactive."], "values": {"volume_Å3_per_atom": 32.15, "density_g_per_cm3": 5.62, "formation_energy_eV_per_atom": -1.916, "cohesive_energy_eV_per_atom": 4.62, "band_gap_eV": 1.26, "least_direct_gap_eV": 1.27, "formation_energy_with_spin_orbit_eV_per_atom": -1.915, "band_gap_with_spin_orbit_eV": 1.22, "magnetic_order": "none"}, "structure": {"cell": {"a": 5.858, "b": 12.574, "c": 9.602}, "sites": [["Ba", "2a", 0, 0, 0], ["Ba", "4d", 0, 0.2606, 0.292], ["Th", "2b", 0, 0.5, 0.9076], ["Se", "2a", 0, 0, 0.3485], ["Se", "4c", 0.2969, 0, 0.6989], ["Se", "4d", 0, 0.2674, 0.9485], ["Se", "4d", 0, 0.4054, 0.6124]], "relaxed_in": "r²SCAN", "starting_structure": "a calculated one from the Materials Project", "before_relaxation": {"space_group": "Imm2", "cell": {"a": 5.867, "b": 12.618, "c": 9.625}, "sites": [["Ba", "2a", 0, 0, 0], ["Ba", "4d", 0, 0.2606, 0.2925], ["Th", "2b", 0, 0.5, 0.9085], ["Se", "2a", 0, 0, 0.35], ["Se", "4c", 0.2969, 0, 0.6985], ["Se", "4d", 0, 0.268, 0.9487], ["Se", "4d", 0, 0.4057, 0.614]]}}, "notes_on_the_results": {"notes": ["Relaxed Ba₃ThSe₇: space group Imm2, 11 atoms in the primitive cell, 32.15 Å³ per atom, 5.62 g/cm³", "Neighbours: Ba1 has 9 Se at 3.34 to 3.40 Å. Ba2 has 9 Se at 3.30 to 3.99 Å. Th has 8 Se at 2.95 to 3.07 Å. Se1 has 2 Th at 2.98 Å (158° apart) and 3 Ba (2 at 3.32 and 1 at 3.35 Å). Se2 has 1 Se at 2.38 Å, 1 Th at 3.04 Å and 3 Ba (2 at 3.36 and 1 at 3.37 Å). Se3 has 1 Th at 2.95 Å and 4 Ba (1 at 3.30, 2 at 3.31 and 1 at 3.40 Å). Se4 has 1 Se at 2.38 Å, 1 Th at 3.07 Å and 5 Ba (2 at 3.34, 1 at 3.57 and 2 at 3.99 Å).", "Formation energy: −1.916 eV per atom, from bcc Ba (space group Im-3m), fcc Th (space group Fm-3m) and trigonal Se (space group P3_121).", "Magnetism: no moments survive from a start with parallel spins.", "Band gap (r²SCAN): 1.26 eV, indirect, from a point near k = (0.51, 0, 0) to the zone-boundary point k = (0.5, 0.5, 0). At their nearest, the two edges' k-points lie 0.25 Å⁻¹ apart. The least direct gap is 1.27 eV, at a point near k = (0.5, 0, 0). Here k is in the reciprocal axes of the conventional cell.", "Band gap in r²SCAN, with spin–orbit coupling: 1.22 eV, against 1.26 eV without it. With it the least direct gap is 1.23 eV.", "In r²SCAN the coupling raises the formation energy by 0.001 eV per atom, to −1.915."]}, "run_times": {"this_calculation": ["r²SCAN single point, 3 runs (11 atoms): from 8 s (24 k-points) to 22 s (135 k-points) on 4 vCPUs (AMD EPYC), summing to 44 s.", "r²SCAN relaxation (11 atoms, 32 k-points, 6 steps): 17 s on 4 vCPUs (AMD EPYC).", "r²SCAN single point with band energies (11 atoms, 32 k-points, bands at 57 k-points): 10 s on 16 vCPUs (AMD EPYC).", "r²SCAN single point with band energies (11 atoms, 32 k-points, bands at 28 k-points): 15 s on 4 vCPUs (AMD EPYC).", "r²SCAN+SOC single point with band energies (11 atoms, 24 k-points, bands at 9 k-points): 15 s on 16 vCPUs (AMD EPYC).", "Together these used 12 vCPU-minutes."]}}